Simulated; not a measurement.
{"fragment": "Ni(iPr-dad)2", "formula": "NiC16H32N4", "covered_by": "Si*, 20 in the cell, or 13.0 a nm²", "abbreviations": {"iPr-dad": "1,4-diisopropyl-1,4-diazabutadiene, C8H16N2"}, "face": "NiSi(111)", "about": "Part of a network of reactions for the thermal atomic layer deposition of NiSi on itself. The slab was cut from the crystal at rev-vdW-DF2's lattice (a = 5.156, b = 3.364, c = 5.600 Å), and is 8.2 Å thick, with its lowest 57% of atoms held and Ni and Si outermost. In rev-vdW-DF2 it had the lowest surface energy, by only 1 to 3%, of 39 endings of 9 low-index faces that aren't polar, each in its smallest cell, at chemical potentials midway between those of the film's equilibria with its two neighbouring solids. In rev-vdW-DF2's tests of this slab with Cl, CO and an adatom, a finer k-mesh than the energies' moved an energy of adsorption by up to 0.01 eV (0.8%), a wider cell (where the site was the same) by 0.009 eV (0.7%), and more held layers by 0.03 eV (2.3%), where the percentages are of those energies' mean size.", "method": "Plane-wave PAW DFT in our DFT code. rev-vdW-DF2 made the structures and vibrations, from starts that learned potentials proposed, and r²SCAN+rVV10, optB88-vdW and RPBE are single points on those structures. optB88-vdW is close kin to rev-vdW-DF2, so their agreement shows little. RPBE has no dispersion, so it binds large fragments too weakly, to the slab and to each other. A star marks what is adsorbed. Energies are electronic, with no zero-point energy unless they say so. PET-MAD ran with D3 dispersion. The slab is Ni56Si64, with its lowest 68 atoms held, in a cell of 1.54 nm² by 32.5 Å, with a dipole correction. Its k-mesh is 2×2 shifted for structures and 3×3 shifted for energies, which are extrapolated from a Gaussian smearing of 0.2 eV. Each energy had a search for lower electronic states. rev-vdW-DF2's also tested for a magnet, and the other methods have spin only where it found one. In a bond or a structure the slab's atoms are marked (s) and the layer's (l), and z is from the slab's highest atom under the layer alone. Atoms count as bonded within 1.22 times the sum of their covalent radii plus 0.1 Å, and hollows of different stacking aren't told apart. Wavenumbers are with the slab held still, so by the reduced mass the stretch of a bond to one of its atoms is too low, by up to about half where that atom is much the lighter. The layer is held still too, so the stretch of a heavy atom's bond to one of its light atoms can be several times too low. The layer serves as the surface. Its atoms stay near their places in the lowest arrangement found in which all touch the slab, and none of the slab's moves by over about 1.8 Å. Each energy is taken against that layer alone. Whatever the equation names is added to the whole layer. Whether such a layer would form, or last at a process's temperature, isn't tested here.", "the_layer_alone_in_rev-vdW-DF2": {"copies_by_their_bonds": {"Si to 2 Si": 5, "Si to 1 Ni and 1 Si": 5, "Si to 1 Ni and 2 Si": 4, "Si to 2 Ni and 1 Si": 3, "Si to 1 Si": 2, "Si to 1 Ni and 3 Si": 1}, "contacts_of_bonding_length_between_copies": {"Si–Si": 28}}, "known_errors": ["Against 9 binding energies of H, O and small molecules on Ru, Rh and Ir, derived from measurements, the mean absolute error was 0.33 eV (29% of the mean size) in rev-vdW-DF2, 0.49 (43%) in r²SCAN+rVV10, 0.33 (29%) in optB88-vdW and 0.29 (25%) in RPBE. In rev-vdW-DF2, all of them were too strong. RPBE's error is mostly that of NH₃ and two alkanes, which it binds too weakly or not at all. In rev-vdW-DF2, 7 differences between them of over 0.2 eV (0.61 on average) were 25% off, and 100% had the right sign. So rev-vdW-DF2 missed our pass mark (0.2 eV and 25%, with differences under 50% off and 85% right in sign). Trends between faces are barely tested. No measured case had a halogen, a precursor or a large ligand, or was on Mo or a compound.", "In all 26 whole reactions that were checked against tabulated enthalpies (of metal halides, carbonyls and RuO₄), all four methods put the way from the gaseous precursor to the film too far uphill, by a mean 1.6 to 1.9 eV a molecule (47% to 57% of the mean size). Their spread doesn't show this error, and how it's shared among the steps is unknown.", "That check is of clean faces. Among spectators only two values were checked, water's binding among O on Ru and CO's barrier to burning among O on Rh (with 0.44 of a layer, against the measured 0.5), and the mean absolute error was 0.18 eV (20% of the mean size) in rev-vdW-DF2, 0.33 (37%) in r²SCAN+rVV10, 0.18 (21%) in optB88-vdW and 0.27 (30%) in RPBE. These are too few for a pass.", "A lower arrangement may exist. A fragment that is no step's reactant has seldom had such a start.", "Of 161 random states and tops on covered faces, a search twice as long from another seed found one lower by over 0.1 eV for 29 (18%), by 1.12 eV at most, and only a higher one for 25. It found one for 1 of the 2 that had none.", "In 14 random cases with no spin in the narrower cells, VASP's r²SCAN+rVV10 gave the saddles' heights over their two ends within 0.008 eV of this program's on average (1.0% of their mean size), and 0.04 eV at worst."], "search": "The learned potential PET-MAD relaxed 112 starts, and then 96 changes to the lowest. The starts brought the free molecule down onto the layer, so a lower form may lie behind a barrier. Another learned potential relaxed the lowest again, with more starts. DFT relaxed 4 of the proposed structures.", "reaction": "Ni(iPr-dad)2(g) → Ni(iPr-dad)2*", "its_energy_eV": {"covered": {"rev-vdW-DF2": -1.21, "r²SCAN+rVV10": -1.15, "optB88-vdW": -1.49, "RPBE": 0.58, "range": "2.07 eV, 187% of their mean size (0.34 eV without RPBE)", "signs": "differ, but only by RPBE's"}, "clean": {"rev-vdW-DF2": -2.2, "r²SCAN+rVV10": -2.5, "optB88-vdW": -2.4, "RPBE": 0.35}}, "in_rev-vdW-DF2": {"bonded": "no bond to the slab", "bonded_on_the_clean_face": "Ni to 1 Si; N to 1 Si (×2); C to 1 Si", "bonds_to_the_slab_Å": "none, and the nearest contact is 2.81 Å", "own_bonds_Å": {"C2–C6": 1.53, "C6–C8": 1.52, "Ni1–N12": 1.92, "C6–N12": 1.48, "N12–C13": 1.33, "C13–C15": 1.42, "Ni1–N17": 1.9, "C15–N17": 1.33, "N17–C18": 1.47, "C18–C20": 1.53, "C18–C24": 1.53, "C28–C32": 1.53, "C32–C34": 1.53, "Ni1–N38": 1.9, "C32–N38": 1.48, "N38–C39": 1.33, "C39–C41": 1.41, "Ni1–N43": 1.89, "C41–N43": 1.33, "N43–C44": 1.47, "C44–C46": 1.53, "C44–C50": 1.53}, "bader_charge_e": 0.06, "bader_charges_e": {"Ni1": 0.86, "C2": 0.02, "C6": 0.33, "C8": 0.02, "N12": -1.07, "C13": 0.46, "C15": 0.44, "N17": -1.07, "C18": 0.35, "C20": 0.01, "C24": 0.02, "C28": 0.02, "C32": 0.34, "C34": 0.01, "N38": -1.05, "C39": 0.47, "C41": 0.48, "N43": -1.06, "C44": 0.36, "C46": 0.03, "C50": 0.03}, "work_function_eV": {"the_layer_alone": 4.51, "with_it": 3.67}, "wavenumbers_cm-1": "23 31 34 37 43 47 52 58 62 71 77 92 96 99 123 127 140 155 174 190 203 216 224 231 237 243 248 254 259 277 282 287 299 314 340 353 374 393 404 423 437 449 466 474 505 513 526 540 560 589 606 678 688 753 775 820 826 832 837 863 872 895 898 904 909 916 921 923 925 933 943 993 997 1060 1064 1096 1099 1103 1115 1117 1121 1123 1142 1146 1151 1159 1163 1221 1226 1272 1275 1283 1292 1295 1301 1313 1333 1334 1337 1340 1342 1348 1357 1360 1361 1364 1374 1420 1422 1423 1425 1426 1427 1430 1434 1438 1441 1442 1443 1447 1447 1450 1454 1460 1467 1478 1485 2822 2881 2922 2928 2929 2931 2937 2938 2940 2942 2943 2948 2991 2992 2998 2999 3001 3005 3012 3012 3015 3016 3017 3017 3021 3025 3027 3028 3029 3045 3075 3079", "structure_Å": "Ni1 0.00 0.00 6.23; C2 -2.44 3.18 5.34; H3 -2.43 4.23 5.00; H4 -2.47 3.16 6.44; H5 -3.36 2.72 4.95; C6 -1.18 2.47 4.82; H7 -1.19 2.56 3.71; C8 0.08 3.13 5.34; H9 0.15 3.04 6.44; H10 0.08 4.20 5.08; H11 0.97 2.67 4.90; N12 -1.18 1.03 5.12; C13 -2.16 0.30 4.60; H14 -2.98 0.74 4.02; C15 -2.11 -1.09 4.89; H16 -2.91 -1.77 4.62; N17 -1.06 -1.45 5.64; C18 -0.85 -2.87 6.00; H19 -0.66 -2.87 7.09; C20 -2.03 -3.80 5.71; H21 -2.95 -3.45 6.20; H22 -1.80 -4.80 6.09; H23 -2.21 -3.89 4.63; C24 0.43 -3.36 5.32; H25 0.65 -4.40 5.60; H26 0.32 -3.31 4.23; H27 1.28 -2.73 5.61; C28 3.72 -0.81 5.21; H29 4.28 -0.92 6.15; H30 3.12 -1.72 5.05; H31 4.45 -0.74 4.39; C32 2.84 0.44 5.25; H33 2.24 0.47 4.32; C34 3.70 1.71 5.31; H35 3.08 2.61 5.44; H36 4.43 1.67 6.13; H37 4.26 1.82 4.37; N38 1.86 0.35 6.35; C39 2.29 0.52 7.60; H40 3.34 0.72 7.84; C41 1.29 0.41 8.58; H42 1.48 0.55 9.65; N43 0.08 0.16 8.11; C44 -1.05 0.15 9.04; H45 -0.64 0.30 10.06; C46 -1.78 -1.19 9.02; H47 -2.59 -1.19 9.77; H48 -1.10 -2.02 9.25; H49 -2.23 -1.36 8.03; C50 -2.00 1.30 8.72; H51 -2.44 1.16 7.72; H52 -2.82 1.33 9.46; H53 -1.48 2.26 8.74"}, "notes": ["Ni(iPr-dad)2* is bound differently on the clean face (Ni to 1 Si; N to 1 Si (×2); C to 1 Si), so the two faces' values are of unlike states."], "run_times": ["a search for a fragment's layers with the learned potential PET-MAD (148 atoms): 4,664 s on 16 vCPUs (AMD EPYC).", "anneals by molecular dynamics, and relaxations with a learned potential, and not DFT (140 atoms): 184 s on one shared H100.", "relaxations with a learned potential, and not DFT, 2 runs (140 to 193 atoms): 2 to 43 s each on one shared H100.", "rev-vdW-DF2 relaxation of a slab in our DFT code, 8 runs (140 to 193 atoms): 226 to 905 s each on 16 vCPUs (AMD EPYC, Intel Xeon).", "rev-vdW-DF2 single point on a slab in our DFT code, with a search for lower electronic states, 3 runs (140 atoms): 103 to 2,305 s each on 16 vCPUs (Intel Xeon).", "a search for a fragment's poses with the learned potential PET-MAD (193 atoms): 4,066 s on 16 vCPUs (Intel Xeon).", "r²SCAN+rVV10 single point on a slab in our DFT code, with a search for lower electronic states, 2 runs (140 to 193 atoms): 508 to 703 s each on 16 vCPUs (Intel Xeon).", "optB88-vdW single point on a slab in our DFT code, with a search for lower electronic states, 2 runs (140 to 193 atoms): 96 to 240 s each on 16 vCPUs (AMD EPYC).", "RPBE single point on a slab in our DFT code, with a search for lower electronic states, 2 runs (140 to 193 atoms): 191 to 266 s each on 16 vCPUs (Intel Xeon).", "a run of our DFT code that needed more memory (193 atoms): 569 s on 16 vCPUs (Intel Xeon).", "rev-vdW-DF2 single point on a slab in our DFT code, with a search for lower electronic states (193 atoms): 1,181 s on 32 vCPUs (AMD EPYC).", "rev-vdW-DF2 force constants of an adsorbate by finite differences in our DFT code, 9 runs (193 atoms): 1,138 to 5,264 s each on 16 vCPUs (AMD EPYC, Intel Xeon)."]}